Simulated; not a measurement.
{"formula": "CsCdSnCl5", "space_group": "C2/c", "property": "Mössbauer parameters", "of": {"nucleus": "119Sn"}, "method": {"name": "r²SCAN+rVV10", "program": "dft", "known_error": "In our tests its isomer shifts missed 27 measured ones by 0.12 mm/s on average, and its splittings were typically a quarter off, and too large for tin(II)."}, "notes": ["The parameters are for atoms at rest. Velocities are for the γ ray of 23.87 keV. The splitting has the sign of eQVzz, for the excited level's tabulated quadrupole moment Q of −132 mb (Stone, IAEA, INDC(NDS)-0833, 2021).", "The isomer shift is against CaSnO₃ or SnO₂, from the density at the nucleus by a straight line that is fitted to the measured shifts of 27 sites. How well it ranks similar crystals hasn't been tested.", "Spin–orbit coupling is left out, which can move the gradients at and beside Sn. In our tests it moved some heavy elements' by next to nothing, and Bi's in Bi₂Se₃ by over half.", "The remaining notes are on the crystal's structure and ground state.", "The gap of a halide in r²SCAN+rVV10 is typically 25 to 35% too narrow, by our tests."], "values": {"sites": {"Sn": {"isomer_shift_mm_per_s": 4.35, "quadrupole_splitting_mm_per_s": 0.78, "Vzz_1e21_V_per_m2": -9.37, "asymmetry": 0.19, "Vzz_axis": "towards a neighbouring Cl"}}}, "structure": {"cell": {"a": 9.167, "b": 12.704, "c": 9.959, "beta": 112.14}, "sites": [["Cs", "4e", 0, 0.3509, 0.25], ["Cd", "4e", 0, 0.6861, 0.25], ["Sn", "4a", 0, 0, 0], ["Cl", "4e", 0, 0.0857, 0.25], ["Cl", "8f", 0.112, 0.2077, 0.6044], ["Cl", "8f", 0.1842, 0.4255, 0.9482]], "relaxed_in": "r²SCAN+rVV10", "starting_structure": "a calculated one from the Alexandria database"}, "ground_state": {"method": "r²SCAN+rVV10", "program": "dft", "energy_above_hull_meV_per_atom": 93, "magnetic_order": "none"}, "notes_on_the_results": {"notes": ["By Löwdin's projections, Sn's valence shell holds 1.95 s and 1.29 p electrons, of which the p orbital along the axis of Vzz holds 0.48 electrons, and the two across it 0.41 each on average. These counts move charge from anions to cations, so they compare only between sites with like neighbours, and to about 0.03 electron. In our tests an imbalance of under 0.2 electron followed the gradient poorly. In a few test crystals an s electron was worth about +3.6 mm/s of shift, and a p electron −0.4."]}, "run_times": {"this_property": ["r²SCAN+rVV10 single point with electric field gradients (16 atoms, 84 k-points): 25 s on 16 vCPUs (Intel Xeon).", "r²SCAN+rVV10 single point (16 atoms, 84 k-points): 43 s on 16 vCPUs (Intel Xeon).", "Together these used 18 vCPU-minutes."]}}